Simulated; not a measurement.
{"formula": "SiS2", "space_group": "Ibam", "property": "Seebeck coefficient against doping and temperature", "of": {"carriers": "holes"}, "method": {"name": "Boltzmann equation at a constant relaxation time, on r²SCAN's bands with spin–orbit coupling and without rVV10", "program": "The DFT code and BoltzTraP2 26.3.1", "known_error": "In our only tests with gaps over 1 eV in r²SCAN, on three oxides and TiCoSb, whose gaps reach 2.2 eV, it fell short of all 14 measured coefficients, typically by a third."}, "notes": ["BoltzTraP2 interpolated the bands from 210 k-points that symmetry leaves distinct, and misses further points near the edges by about 1 meV.", "Each mass is that of one parabolic band with as many holes and the same conductivity or Seebeck coefficient.", "The values without an axis are for grains of all orientations side by side.", "While one sign of carrier conducts, the coefficient depends on how the relaxation time changes with energy, and not on its length. The second set of values has scattering in proportion to the density of states, which in doped crystals missed measurements by more, nearly always falling short, and sometimes had the wrong sign.", "The highest power factor is sought among the dopings of 10¹⁷ to 10²¹ per cm³ that give the coefficient the carriers' own sign, and leave the Fermi level within 0.5 eV of the gap.", "Doping only moves the Fermi level in the static crystal's bands, which is crude at 10²¹ per cm³. Phonon drag and polarons are left out, and whether the crystal can be so doped or so heated isn't calculated.", "The remaining notes are on the crystal's structure and ground state.", "The crystal lies 7 meV per atom above another structure of this formula, one from the Materials Project in space group P2_1/c, whose strongest bonds, judged by their lengths, form layers.", "A real form can lie above another if it is made at high pressure or temperature. DFT can also misrank two forms, as r²SCAN puts rutile above anatase, and hcp Co above bcc.", "The gap in r²SCAN+rVV10 is typically 20 to 30% too narrow, by our tests."], "caution": "The crystal's structure or ground state is in some doubt; see the notes after the results.", "values": {"net_doping_per_cm3": [1e+18, 1e+19, 1e+20, 1e+21], "seebeck_coefficient_microvolt_per_K": {"300 K": [640, 442, 249, 78], "600 K": [716, 517, 320, 130], "900 K": [754, 555, 357, 162]}, "seebeck_coefficient_with_scattering_by_density_of_states_microvolt_per_K": {"300 K": [591, 394, 209, 71], "600 K": [689, 491, 296, 116], "900 K": [733, 535, 337, 146]}, "seebeck_coefficient_by_axis_microvolt_per_K": {"a": {"300 K": [640, 442, 248, 77], "600 K": [712, 514, 316, 124], "900 K": [746, 547, 349, 152]}, "b": {"300 K": [586, 388, 194, 50], "600 K": [672, 474, 278, 117], "900 K": [734, 536, 340, 167]}, "c": {"300 K": [648, 451, 256, 82], "600 K": [722, 524, 326, 136], "900 K": [761, 562, 364, 169]}}, "conductivity_over_relaxation_time_1e18_per_ohm_m_s": {"300 K": [0.015, 0.15, 1.5, 14], "600 K": [0.014, 0.14, 1.4, 13], "900 K": [0.013, 0.13, 1.3, 13]}, "conductivity_over_relaxation_time_by_axis_1e18_per_ohm_m_s": {"a": {"300 K": [0.019, 0.19, 1.9, 17], "600 K": [0.018, 0.18, 1.8, 16], "900 K": [0.016, 0.16, 1.6, 15]}, "b": {"300 K": [0.0034, 0.034, 0.3, 1.4], "600 K": [0.0021, 0.021, 0.2, 1.4], "900 K": [0.0017, 0.017, 0.16, 1.4]}, "c": {"300 K": [0.023, 0.23, 2.3, 23], "600 K": [0.023, 0.23, 2.3, 23], "900 K": [0.022, 0.22, 2.2, 22]}}, "fermi_level_below_the_valence_band_top_eV": {"300 K": [-0.13, -0.07, 0.0, 0.11], "600 K": [-0.31, -0.19, -0.07, 0.09], "900 K": [-0.51, -0.33, -0.15, 0.07]}, "conductivity_mass_in_electron_masses": {"300 K": [1.8, 1.8, 1.9, 2.0], "600 K": [2.0, 2.0, 2.0, 2.1], "900 K": [2.1, 2.1, 2.1, 2.2]}, "seebeck_mass_in_electron_masses": {"300 K": [3.1, 3.1, 3.1, 2.7], "600 K": [2.8, 2.8, 2.8, 2.5], "900 K": [2.5, 2.5, 2.5, 2.3]}, "highest_power_factor_over_relaxation_time_1e10_W_per_m_K2_s": {"300 K": 12, "600 K": 24, "900 K": 34}, "doping_at_that_power_factor_per_cm3": {"300 K": 3e+20, "600 K": 6e+20, "900 K": 9e+20}, "seebeck_coefficient_at_that_power_factor_microvolt_per_K": {"300 K": 153, "600 K": 166, "900 K": 172}, "gap_of_these_bands_eV": 3.13}, "structure": {"cell": {"a": 5.535, "b": 9.546, "c": 5.524}, "sites": [["Si", "4a", 0, 0, 0.25], ["S", "8j", 0.211, 0.1184, 0]], "relaxed_in": "r²SCAN+rVV10", "starting_structure": "a calculated one from the Alexandria database"}, "ground_state": {"method": "r²SCAN+rVV10", "program": "dft", "energy_above_hull_meV_per_atom": 7, "magnetic_order": "none"}, "notes_on_the_results": {"notes": ["The bands have a gap of 3.13 eV, against a gap of 3.13 eV without spin–orbit coupling.", "Within 0.3 eV of their top, the valence bands have maxima at a point near k = (0.55, 0, 0) (2 valleys). Here k is in the reciprocal axes of the conventional cell. Valleys with a barrier of under 15 meV between them count as one.", "The remaining notes are on the crystal's structure and ground state.", "The crystal's relaxation moved far from the starting structure."]}, "run_times": {"this_property": ["r²SCAN single point, 2 runs (6 atoms): 4 s (72 k-points) and 5 s (245 k-points) on 4 vCPUs (Intel Xeon).", "r²SCAN single point with band energies, 2 runs (6 atoms, 72 k-points): 5 s (bands at 18 k-points) and 7 s (bands at 97 k-points) on 4 vCPUs (Intel Xeon).", "r²SCAN+SOC single point with band energies, 3 runs (6 atoms, 72 k-points): from 5 s (bands at 49 k-points) to 11 s (bands at 153 k-points) on 16 vCPUs (Intel Xeon), summing to 24 s.", "BoltzTraP2, band interpolation and Boltzmann transport (6 atoms, 6 bands, 210 irreducible k-points): 4 s on 4 vCPUs (Intel Xeon).", "BoltzTraP2, band interpolation and search for valleys (6 atoms, 6 bands, 210 irreducible k-points): 2 s on 4 vCPUs (Intel Xeon).", "Together these used 8.2 vCPU-minutes."]}}